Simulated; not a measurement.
{"material": "amorphous SiO₂/largely crystalline HfO₂ with an oxide layer of 75% Nd and 25% Sm", "family": "dipole layers between amorphous silica and largely crystalline hafnia", "design": {"dopant": "Sm", "codopant": "Nd", "share": 75}, "added_cations_1e14_per_cm2": {"Nd": 5.44, "Sm": 1.81}, "method": "Learned potentials made this structure. NEP89 quenched the two films, and PET-MAD relaxed them, and then, with every mass set to 25 u, melted the middle of the stack at 5000 K, held it at 3200 K for 4.5 ps, cooled it to 1400 K in 9 ps and then to 100 K, and relaxed it. r²SCAN in our DFT code at 500 eV (PAW, Γ point, dipole correction) then relaxed it for up to 12 steps, towards 0.12 eV/Å. Atoms tagged 0 stayed where the potentials put them, and those tagged 2 moved as one body. The undoped stacks' and crystalline oxides' values were calculated beforehand in our DFT code, with the same PAW files. A threshold shift is the vacuum step of a blank, which is the same stack with a layer of HfO₂, less this stack's. The learned potential is poor for open 4f shells, so it melted La in place of Nd, and only the DFT relaxation tells the two apart. There Nd is trivalent, with its 4f electrons held in the core, so their levels are left out of the gap. The learned potential is poor for open 4f shells, so it melted Y in place of Sm, and only the DFT relaxation tells the two apart. There Sm is trivalent, with its 4f electrons held in the core, so their levels are left out of the gap.", "check_against_measurements": "This method missed its check: for six elements, differences between mean shifts were 0.32 V off, where 0.25 was allowed and predicting no change gives 0.44. That supports a large change's direction, and not its size. The other quantities are unchecked. No measured shift was compared for Nd. No measured shift was compared for Sm.", "limits": "There is no silicon channel, gate metal or fixed charge, and the layer was put at the interface by hand. The potentials have no explicit long-range electrostatics. PET-MAD's energies favour large dipoles more than r²SCAN's do, so it probably exaggerates differences between layers. The slab's free faces can set its gap. The melt's height is fixed by an assumed volume for each oxide, which the added thickness mostly repeats.", "note": "This is one small glass. Its step scatters from glass to glass by 0.6 to 1.2 V, depending on the layer, so only the mean of many is a prediction. A state's shares are as our DFT code divides it among the atoms, and another division would give other shares.", "caution": "Some of these results are doubtful; see the notes after them.", "zero_of_the_shifts": "The blank only adds HfO₂ to HfO₂, which should shift nothing, yet its vacuum step lies 0.26 ± 0.05 V from that of the stack with no layer, for an unknown cause. So the zero of these shifts is unsure by about that much, and those from the blank were mostly more negative than the measured ones.", "threshold_shift_of_all_cells_V": {"mean": -0.48, "standard_error": 0.07, "cells": 128, "mean_from_the_stack_with_no_layer": -0.215}, "r2SCAN": {"vacuum_step_hafnia_less_silica_eV": -2.806, "slab_gap_eV": 3.216, "highest_filled_state_shares": {"O": 0.95, "Si": 0.04, "Hf": 0.0, "Nd": 0.01, "Sm": 0.01}, "lowest_empty_state_shares": {"O": 0.39, "Si": 0.0, "Hf": 0.61, "Nd": 0.0, "Sm": 0.0}, "threshold_shift_V": 0.965, "largest_force_left_eV_per_angstrom": 0.165, "dopants": {"Nd": {"effective_coordination_number": 4.92, "oxygen_bond_angstrom": 2.348, "share_of_its_oxygens_on_Si": 0.46, "share_of_its_oxygens_on_Hf": 0.68}, "Sm": {"effective_coordination_number": 5.22, "oxygen_bond_angstrom": 2.311, "share_of_its_oxygens_on_Si": 0.5, "share_of_its_oxygens_on_Hf": 0.5}}, "Si_O_Si_bridges": 40, "oxygens_on_one_Si": 16, "O_O_bonds": 0}, "structure_from_the_learned_potentials": {"cell_angstrom": [10.5, 10.5, 30.0], "elements": "O Si O Si O O Si Si O Si O Si O O O O Si O O O O Si Si O O O Si O O O O O Si O O O O Si O O O O Si O O Si Si Si O O O Si O O Si O O O O O O Si Si O O O O O Si Si Si Si O Hf O O Hf O O O Hf Hf O O O Hf O Hf O Hf O O Hf O O O O Hf O O O O O Hf Hf O O Hf Hf O O Hf Hf O Hf O O Hf O O O O O O O O Hf O Hf O Hf O O O O O O Hf O O O Hf Hf Hf Nd Nd Nd O O Nd Sm O Sm O Nd O O O O Nd O O O O", "tags": "00111000011111000101011110011001010101110110101111110011011000000000001111222222211212111121222212111111212122222222212111122221112212121111211111111111111111111111", "positions_angstrom": [[10.264, 2.8, 5.665], [2.263, 7.018, 7.21], [0.256, 4.327, 11.656], [4.973, 8.58, 12.215], [1.921, 7.699, 16.688], [3.798, 2.827, 8.455], [10.419, 5.594, 7.705], [8.931, 3.667, 6.174], [3.517, 6.931, 6.207], [0.694, 7.237, 15.681], [4.914, 3.596, 10.794], [3.83, 2.651, 10.045], [7.565, 3.733, 10.671], [3.952, 9.326, 13.386], [2.628, 7.058, 8.79], [5.298, 7.05, 8.031], [6.586, 6.3, 8.623], [0.676, 0.085, 11.311], [7.691, 7.498, 8.688], [8.927, 6.759, 10.922], [1.378, 5.684, 7.027], [9.343, 1.565, 13.746], [4.7, 9.979, 14.773], [9.338, 2.136, 10.046], [2.269, 1.1, 13.578], [4.754, 1.205, 6.513], [3.985, 2.627, 6.85], [5.602, 9.586, 11.109], [8.993, 2.984, 19.705], [5.816, 10.239, 8.484], [1.142, 0.468, 6.296], [0.765, 5.576, 15.544], [9.658, 3.0, 8.736], [0.113, 2.57, 13.826], [2.437, 2.69, 6.302], [2.359, 3.834, 13.113], [10.167, 6.987, 8.482], [6.185, 4.527, 11.105], [2.395, 3.057, 10.632], [2.558, 10.394, 18.559], [7.506, 3.908, 5.388], [1.446, 8.236, 10.812], [5.644, 0.256, 10.036], [3.308, 9.922, 7.606], [6.236, 8.051, 13.045], [5.055, 7.336, 6.443], [0.536, 9.523, 10.159], [9.063, 7.553, 9.556], [6.19, 5.804, 10.117], [6.923, 1.17, 10.431], [9.496, 9.062, 9.918], [1.832, 4.254, 11.587], [1.452, 8.335, 6.702], [1.031, 9.946, 8.702], [2.642, 7.158, 10.437], [4.279, 1.112, 10.266], [5.306, 8.948, 6.22], [2.425, 5.681, 11.064], [0.601, 7.99, 14.285], [5.923, 6.235, 5.578], [10.247, 4.506, 8.888], [1.723, 9.815, 7.28], [6.281, 4.722, 6.149], [6.855, 5.044, 7.638], [4.933, 3.802, 6.221], [8.547, 2.899, 7.557], [9.44, 5.187, 6.484], [0.447, 2.175, 8.15], [0.943, 2.064, 6.581], [4.836, 10.209, 7.178], [1.754, 2.547, 13.936], [8.022, 2.196, 10.947], [9.798, 7.284, 16.597], [2.284, 1.019, 20.372], [0.599, 6.339, 24.549], [0.594, 8.78, 24.61], [9.349, 2.393, 24.188], [2.345, 6.388, 22.59], [4.095, 6.338, 24.547], [2.346, 1.14, 22.606], [2.345, 7.634, 24.179], [2.368, 6.308, 20.433], [3.677, 0.138, 15.895], [9.345, 9.113, 22.797], [6.343, 8.126, 18.744], [5.848, 2.392, 24.188], [7.586, 0.211, 20.784], [5.61, 1.087, 20.473], [7.697, 4.089, 17.121], [9.43, 5.145, 16.529], [5.843, 6.392, 22.589], [2.166, 2.848, 15.502], [0.598, 4.975, 23.072], [2.346, 3.858, 22.791], [7.597, 8.781, 24.612], [0.596, 3.537, 24.606], [9.44, 0.482, 18.748], [9.346, 7.636, 24.18], [8.201, 10.104, 16.835], [1.719, 2.221, 18.698], [3.696, 7.516, 19.645], [4.077, 5.166, 20.959], [9.474, 5.412, 18.749], [7.507, 4.275, 19.07], [4.096, 10.227, 23.088], [0.59, 10.378, 20.888], [9.349, 6.388, 22.593], [9.478, 1.421, 16.877], [7.597, 10.228, 23.09], [5.848, 3.863, 22.793], [7.598, 1.095, 24.565], [2.347, 2.39, 24.188], [0.596, 10.227, 23.089], [9.35, 3.858, 22.789], [7.6, 4.975, 23.069], [0.6, 1.093, 24.565], [4.094, 8.779, 24.608], [9.53, 1.256, 20.596], [4.098, 1.093, 24.564], [5.831, 0.21, 18.706], [2.337, 4.875, 18.933], [0.669, 0.589, 16.54], [6.192, 2.888, 19.701], [5.847, 9.117, 22.801], [7.6, 3.538, 24.603], [5.847, 1.144, 22.606], [5.846, 7.635, 24.179], [5.382, 8.775, 15.675], [7.591, 9.666, 18.711], [0.836, 7.529, 20.008], [4.096, 4.974, 23.071], [2.345, 9.113, 22.797], [7.677, 5.564, 20.754], [9.347, 1.139, 22.607], [8.459, 5.143, 14.83], [7.594, 6.34, 24.543], [4.046, 10.369, 20.981], [0.48, 3.739, 19.288], [0.535, 5.148, 20.916], [0.695, 2.432, 20.845], [4.096, 3.536, 24.604], [4.284, 3.833, 19.266], [2.551, 1.464, 16.97], [9.515, 6.624, 20.416], [3.001, 4.97, 16.257], [9.011, 5.307, 12.508], [6.516, 3.731, 14.842], [8.903, 8.31, 19.562], [3.943, 7.691, 11.283], [7.57, 9.208, 14.567], [5.678, 6.791, 20.338], [3.878, 2.319, 20.494], [1.351, 9.746, 13.117], [3.937, 2.956, 17.498], [0.496, 9.026, 18.293], [5.961, 0.379, 14.329], [10.281, 3.34, 17.262], [6.482, 4.772, 12.659], [8.346, 2.101, 12.545], [4.306, 8.895, 17.762], [8.527, 1.889, 15.146], [5.676, 5.237, 18.794], [4.881, 4.977, 15.376], [9.63, 10.488, 13.721]]}, "structure_after_r2SCAN": {"cell_angstrom": [10.5, 10.5, 30.0], "elements": "O Si O Si O O Si Si O Si O Si O O O O Si O O O O Si Si O O O Si O O O O O Si O O O O Si O O O O Si O O Si Si Si O O O Si O O Si O O O O O O Si Si O O O O O Si Si Si Si O Hf O O Hf O O O Hf Hf O O O Hf O Hf O Hf O O Hf O O O O Hf O O O O O Hf Hf O O Hf Hf O O Hf Hf O Hf O O Hf O O O O O O O O Hf O Hf O Hf O O O O O O Hf O O O Hf Hf Hf Nd Nd Nd O O Nd Sm O Sm O Nd O O O O Nd O O O O", "tags": "00111000011111000101011110011001010101110110101111110011011000000000001111222222211212111121222212111111212122222222212111122221112212121111211111111111111111111111", "positions_angstrom": [[10.264, 2.8, 5.665], [2.263, 7.018, 7.21], [-0.034, 4.028, 11.583], [4.744, 8.396, 12.093], [1.868, 7.341, 16.579], [3.798, 2.827, 8.455], [10.419, 5.594, 7.705], [8.931, 3.667, 6.174], [3.517, 6.931, 6.207], [0.606, 6.923, 15.594], [4.582, 3.8, 10.806], [3.704, 2.676, 10.035], [7.189, 3.448, 10.451], [3.717, 9.142, 13.239], [2.628, 7.058, 8.79], [5.298, 7.05, 8.031], [6.586, 6.3, 8.623], [0.563, 0.123, 11.267], [7.691, 7.498, 8.688], [8.975, 6.763, 10.924], [1.378, 5.684, 7.027], [9.16, 1.393, 13.599], [4.398, 9.863, 14.601], [9.212, 2.092, 9.986], [2.271, 0.99, 13.405], [4.754, 1.205, 6.513], [3.985, 2.627, 6.85], [5.117, 9.389, 10.879], [8.706, 2.293, 19.058], [5.816, 10.239, 8.484], [1.142, 0.468, 6.296], [0.644, 5.281, 15.397], [9.658, 3.0, 8.736], [-0.014, 2.274, 13.724], [2.437, 2.69, 6.302], [2.114, 3.735, 12.99], [10.167, 6.987, 8.482], [6.022, 4.454, 11.012], [2.201, 2.958, 10.522], [2.2, 9.95, 18.343], [7.506, 3.908, 5.388], [1.391, 8.261, 10.8], [5.543, 0.168, 10.038], [3.308, 9.922, 7.606], [6.09, 8.037, 12.867], [5.055, 7.336, 6.443], [0.471, 9.549, 10.126], [9.06, 7.55, 9.55], [6.228, 5.779, 10.116], [6.936, 0.78, 10.613], [9.447, 9.076, 9.874], [1.539, 4.116, 11.466], [1.452, 8.335, 6.702], [1.031, 9.946, 8.702], [2.458, 7.046, 10.416], [4.34, 1.22, 10.319], [5.306, 8.948, 6.22], [1.96, 5.599, 10.938], [0.456, 7.771, 14.271], [5.923, 6.235, 5.578], [10.247, 4.506, 8.888], [1.723, 9.815, 7.28], [6.281, 4.722, 6.149], [6.855, 5.044, 7.638], [4.933, 3.802, 6.221], [8.547, 2.899, 7.557], [9.44, 5.187, 6.484], [0.447, 2.175, 8.15], [0.943, 2.064, 6.581], [4.836, 10.209, 7.178], [1.616, 2.378, 13.75], [7.88, 2.045, 10.86], [9.761, 6.954, 16.599], [1.969, 0.556, 20.126], [0.266, 5.85, 24.274], [0.261, 8.292, 24.335], [9.015, 1.904, 23.912], [2.011, 5.899, 22.315], [3.761, 5.849, 24.272], [2.013, 0.652, 22.331], [2.011, 7.145, 23.904], [2.061, 5.88, 20.142], [3.246, -0.212, 15.707], [9.012, 8.624, 22.522], [5.975, 7.681, 18.239], [5.514, 1.904, 23.913], [7.245, -0.26, 20.509], [5.281, 0.614, 20.21], [7.528, 3.625, 16.828], [9.303, 4.816, 16.332], [5.509, 5.903, 22.314], [1.956, 2.622, 15.342], [0.265, 4.486, 22.797], [2.012, 3.37, 22.516], [7.263, 8.292, 24.337], [0.263, 3.048, 24.331], [9.189, -0.178, 18.51], [9.012, 7.148, 23.905], [7.777, 9.902, 16.594], [1.429, 1.791, 18.526], [3.361, 7.084, 19.336], [3.755, 4.728, 20.691], [9.138, 4.931, 18.538], [7.216, 3.773, 18.757], [3.763, 9.738, 22.813], [0.272, 9.887, 20.627], [9.015, 5.9, 22.318], [9.107, 1.176, 16.822], [7.264, 9.74, 22.815], [5.514, 3.374, 22.518], [7.264, 0.606, 24.29], [2.013, 1.902, 23.913], [0.263, 9.738, 22.814], [9.016, 3.37, 22.514], [7.266, 4.486, 22.794], [0.266, 0.605, 24.29], [3.761, 8.29, 24.333], [9.202, 0.722, 20.292], [3.764, 0.604, 24.288], [5.452, -0.264, 18.461], [2.033, 4.452, 18.662], [0.275, 0.354, 16.338], [5.9, 2.405, 19.454], [5.514, 8.628, 22.526], [7.266, 3.049, 24.328], [5.513, 0.656, 22.331], [5.512, 7.146, 23.904], [5.163, 8.706, 15.472], [7.209, 9.203, 18.387], [0.471, 7.061, 19.789], [3.762, 4.486, 22.796], [2.012, 8.625, 22.522], [7.38, 4.965, 20.523], [9.014, 0.651, 22.332], [8.343, 4.891, 14.656], [7.261, 5.852, 24.268], [3.716, 9.891, 20.726], [0.194, 3.303, 19.044], [0.232, 4.67, 20.664], [0.276, 1.964, 20.602], [3.762, 3.047, 24.329], [4.009, 3.371, 19.063], [2.162, 1.154, 16.719], [9.167, 6.154, 20.173], [2.839, 4.59, 16.115], [8.809, 5.179, 12.374], [6.424, 3.465, 14.602], [8.398, 7.773, 19.392], [3.78, 7.307, 11.343], [7.26, 9.341, 14.338], [5.422, 6.407, 20.001], [3.569, 1.852, 20.274], [1.201, 9.591, 13.049], [3.609, 2.557, 17.316], [0.23, 8.614, 18.158], [5.557, 0.419, 14.204], [10.166, 3.048, 16.991], [6.452, 4.636, 12.547], [8.194, 2.123, 12.477], [3.926, 8.532, 17.426], [8.304, 1.614, 14.999], [5.41, 4.744, 18.502], [4.748, 4.598, 15.255], [9.324, 10.307, 13.469]]}, "notes_on_the_results": {"known_limit": "Where our DFT code holds a lanthanide's 4f shell in the core, it uses pslibrary's PAW files with an added f projector. That projector was set by agreement with VASP, so a repeat in VASP isn't wholly independent. "}, "run_times": ["melt and quench of 2 cells with the learned potential PET-MAD, 64 runs (164 atoms): 2,916 to 4,838 s each on 4 vCPUs (AMD EPYC, Intel Xeon).", "r²SCAN relaxation in our DFT code, 128 runs (164 atoms): 154 to 1,115 s each on 16 vCPUs (AMD EPYC, Intel Xeon).", "HSE06 single point in our DFT code, 4 runs (164 atoms): 474 to 1,267 s each on 16 vCPUs (AMD EPYC, Intel Xeon)."]}